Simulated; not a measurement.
{"material": "amorphous SiO₂/largely crystalline HfO₂ with an oxide layer of 75% Sr and 25% Li", "family": "dipole layers between amorphous silica and largely crystalline hafnia", "design": {"dopant": "Sr", "codopant": "Li", "share": 25}, "added_cations_1e14_per_cm2": {"Li": 1.81, "Sr": 5.44}, "method": "Learned potentials made this structure. NEP89 quenched the two films, and PET-MAD relaxed them, and then, with every mass set to 25 u, melted the middle of the stack at 5000 K, held it at 3200 K for 4.5 ps, cooled it to 1400 K in 9 ps and then to 100 K, and relaxed it. r²SCAN at 500 eV (PAW, Γ point, dipole correction) then relaxed it for up to 12 steps, towards 0.12 eV/Å. Atoms tagged 0 stayed where the potentials put them, and those tagged 2 moved as one body. The undoped stacks' and crystalline oxides' values were calculated beforehand in the DFT code, with the same PAW files. A threshold shift is the vacuum step of a blank, which is the same stack with a layer of HfO₂, less this stack's.", "check_against_measurements": "This method missed its check: for six elements, differences between mean shifts were 0.32 V off, where 0.25 was allowed and predicting no change gives 0.44. That supports a large change's direction, and not its size. The other quantities are unchecked. No measured shift was compared for Li. Measured with Sr alone, in other stacks: the most negative of five caps of unknown dose (Kirsch et al., Applied Physics Letters, 2008), whose shifts were 0.25 to 0.6 V in size (Sivasubramani et al., VLSI Symposium 2007).", "limits": "There is no silicon channel, gate metal or fixed charge, and the layer was put at the interface by hand. The potentials have no explicit long-range electrostatics. PET-MAD's energies favour large dipoles more than r²SCAN's do, so it probably exaggerates differences between layers. The slab's free faces can set its gap. The melt's height is fixed by an assumed volume for each oxide, which the added thickness mostly repeats.", "note": "This is one small glass. Its step scatters from glass to glass by 0.6 to 1.2 V, depending on the layer, so only the mean of many is a prediction. A state's shares are as the DFT code divides it among the atoms, and another division would give other shares.", "zero_of_the_shifts": "The blank only adds HfO₂ to HfO₂, which should shift nothing, yet its vacuum step lies 0.26 ± 0.05 V from that of the stack with no layer, for an unknown cause. So the zero of these shifts is unsure by about that much, and those from the blank were mostly more negative than the measured ones.", "threshold_shift_of_all_cells_V": {"mean": -1.219, "standard_error": 0.075, "cells": 128, "mean_from_the_stack_with_no_layer": -0.954}, "r2SCAN": {"vacuum_step_hafnia_less_silica_eV": -0.343, "slab_gap_eV": 3.438, "highest_filled_state_shares": {"O": 0.92, "Si": 0.01, "Hf": 0.04, "Sr": 0.03, "Li": 0.0}, "lowest_empty_state_shares": {"O": 0.56, "Si": 0.33, "Hf": 0.0, "Sr": 0.05, "Li": 0.05}, "threshold_shift_V": -1.302, "largest_force_left_eV_per_angstrom": 0.058, "dopants": {"Li": {"effective_coordination_number": 2.73, "oxygen_bond_angstrom": 1.951, "share_of_its_oxygens_on_Si": 1.0, "share_of_its_oxygens_on_Hf": 0.0}, "Sr": {"effective_coordination_number": 5.03, "oxygen_bond_angstrom": 2.508, "share_of_its_oxygens_on_Si": 0.7, "share_of_its_oxygens_on_Hf": 0.35}}, "Si_O_Si_bridges": 40, "oxygens_on_one_Si": 15, "O_O_bonds": 0}, "structure_from_the_learned_potentials": {"cell_angstrom": [10.5, 10.5, 28.0], "elements": "O Si Si O O Si Si O O Si O O Si O O O O O Si O O O O O O O O O Si O O Si O O O Si Si O O O Si O O O Si O O Si O O Si Si Si O Si O O O O Si O O Si Si Si O Si Si O O O O O O Hf O Hf Hf O O O O Hf Hf O Hf O O O O O O Hf Hf O O Hf Hf O O Hf O O Hf Hf O O O O Hf Hf O O Hf O O Hf O O O O O Hf O O Hf O Hf O Hf O O O O Hf O O O Hf O O O O Hf Sr O O Li Sr O O O O Sr Sr Sr O Sr Li", "tags": "011101000001011010001111010101010000000011110111101000111001010111011001112211222121221112221211221122122221111211211122121212111222221211221121111111111111111", "positions_angstrom": [[0.079, 10.281, 7.473], [6.743, 4.036, 12.68], [8.575, 5.728, 10.614], [0.754, 3.366, 9.565], [1.404, 2.57, 7.269], [7.348, 3.798, 8.781], [5.028, 10.358, 6.837], [2.867, 2.865, 5.159], [10.083, 4.404, 7.493], [9.795, 4.608, 5.881], [2.537, 8.238, 8.242], [8.447, 2.879, 9.522], [1.362, 2.436, 5.648], [9.364, 9.509, 12.063], [4.389, 1.166, 10.535], [9.0, 10.304, 5.314], [8.612, 7.337, 10.823], [5.268, 10.115, 8.416], [1.043, 3.939, 8.069], [8.203, 4.44, 5.53], [0.403, 8.741, 9.952], [6.473, 8.415, 12.698], [10.083, 2.446, 11.704], [3.899, 7.763, 12.784], [4.459, 1.349, 6.534], [0.756, 7.092, 12.489], [0.972, 0.906, 5.257], [4.818, 8.975, 10.679], [0.024, 10.211, 5.836], [2.019, 4.815, 11.975], [4.045, 9.175, 6.304], [5.164, 5.072, 10.551], [6.815, 3.069, 7.313], [0.403, 8.743, 5.314], [2.076, 5.134, 7.674], [9.358, 0.05, 8.525], [3.682, 5.298, 7.896], [0.218, 3.483, 5.121], [10.279, 6.094, 5.432], [7.656, 1.917, 5.194], [5.214, 7.882, 11.894], [10.056, 5.221, 10.926], [7.659, 5.015, 11.777], [5.148, 4.311, 12.052], [0.621, 7.326, 6.054], [3.941, 5.224, 9.501], [5.587, 6.573, 10.923], [4.788, 10.308, 9.911], [8.562, 9.451, 9.392], [2.228, 7.192, 5.844], [0.994, 5.934, 11.427], [4.264, 2.882, 6.005], [7.805, 0.562, 6.059], [8.265, 0.832, 7.604], [9.918, 2.508, 10.136], [6.021, 3.858, 9.755], [7.951, 5.315, 9.12], [6.435, 10.212, 6.055], [4.238, 3.925, 7.262], [6.748, 5.689, 15.336], [4.31, 6.599, 7.143], [1.506, 6.474, 9.928], [3.308, 7.849, 6.853], [2.341, 1.736, 15.239], [1.15, 7.699, 8.953], [10.122, 1.009, 9.571], [7.058, 3.302, 5.742], [9.41, 8.78, 10.652], [3.151, 3.188, 15.181], [5.545, 3.432, 5.126], [0.199, 7.421, 7.639], [6.886, 2.447, 12.604], [9.614, 0.208, 19.175], [9.604, 7.274, 19.158], [4.105, 3.699, 21.353], [0.223, 3.702, 22.828], [5.752, 8.876, 18.728], [2.942, 7.187, 17.284], [5.521, 5.454, 20.87], [2.991, 5.449, 21.065], [2.665, 0.198, 22.876], [7.605, 0.352, 15.279], [6.769, 1.948, 22.454], [0.468, 5.447, 18.698], [8.242, 5.449, 21.066], [6.77, 8.947, 22.454], [4.346, 1.976, 17.343], [4.226, 5.416, 17.269], [1.756, 5.342, 17.105], [7.914, 7.197, 22.878], [5.474, 3.702, 22.826], [5.518, 1.952, 20.868], [3.047, 3.736, 17.465], [1.52, 8.946, 22.455], [6.855, 0.206, 18.802], [1.669, 0.3, 18.969], [1.52, 5.448, 22.456], [4.106, 7.199, 21.355], [9.521, 1.999, 17.209], [4.403, 8.93, 17.213], [1.52, 1.948, 22.454], [0.224, 0.202, 22.827], [7.912, 6.824, 15.399], [9.357, 3.699, 21.354], [9.356, 7.2, 21.354], [0.223, 7.203, 22.83], [0.269, 1.952, 20.87], [9.615, 3.655, 19.25], [9.599, 9.03, 17.143], [8.442, 7.343, 17.378], [5.62, 5.431, 18.736], [2.992, 8.948, 21.066], [6.814, 4.929, 16.802], [8.314, 3.66, 17.689], [7.915, 0.197, 22.876], [2.696, 7.355, 15.384], [8.185, 0.232, 17.194], [4.314, 3.716, 19.2], [2.664, 7.196, 22.878], [2.991, 1.95, 21.065], [6.909, 7.027, 18.698], [8.242, 8.949, 21.066], [3.143, 0.11, 17.528], [2.666, 3.698, 22.879], [1.596, 3.576, 18.863], [9.355, 0.2, 21.352], [7.07, 8.904, 17.112], [5.738, 1.952, 18.797], [4.377, 0.145, 19.206], [4.105, 0.199, 21.353], [5.473, 0.203, 22.826], [0.271, 5.453, 20.871], [8.242, 1.95, 21.064], [5.473, 7.202, 22.829], [0.465, 9.012, 18.715], [0.27, 8.952, 20.87], [1.85, 9.076, 17.2], [1.781, 1.801, 16.829], [6.77, 5.448, 22.455], [5.52, 8.952, 20.871], [4.4, 7.191, 19.198], [6.881, 3.754, 19.098], [7.916, 3.698, 22.878], [0.41, 1.876, 18.719], [1.825, 8.757, 13.756], [1.308, 1.45, 14.04], [9.411, 5.415, 17.347], [8.25, 8.01, 12.795], [3.298, 5.578, 13.996], [5.379, 6.355, 14.945], [7.021, 2.114, 17.164], [6.918, 4.4, 14.261], [3.425, 0.476, 15.337], [5.708, 8.716, 15.014], [5.69, 2.054, 15.199], [1.97, 2.537, 11.883], [1.564, 7.192, 18.842], [9.032, 1.033, 13.354], [5.769, 2.322, 11.047]]}, "structure_after_r2SCAN": {"cell_angstrom": [10.5, 10.5, 28.0], "elements": "O Si Si O O Si Si O O Si O O Si O O O O O Si O O O O O O O O O Si O O Si O O O Si Si O O O Si O O O Si O O Si O O Si Si Si O Si O O O O Si O O Si Si Si O Si Si O O O O O O Hf O Hf Hf O O O O Hf Hf O Hf O O O O O O Hf Hf O O Hf Hf O O Hf O O Hf Hf O O O O Hf Hf O O Hf O O Hf O O O O O Hf O O Hf O Hf O Hf O O O O Hf O O O Hf O O O O Hf Sr O O Li Sr O O O O Sr Sr Sr O Sr Li", "tags": "011101000001011010001111010101010000000011110111101000111001010111011001112211222121221112221211221122122221111211211122121212111222221211221121111111111111111", "positions_angstrom": [[0.079, 10.281, 7.473], [6.723, 3.829, 12.491], [8.498, 5.669, 10.51], [0.769, 3.312, 9.532], [1.404, 2.57, 7.269], [7.318, 3.767, 8.754], [5.028, 10.358, 6.837], [2.867, 2.865, 5.159], [10.083, 4.404, 7.493], [9.795, 4.608, 5.881], [2.537, 8.238, 8.242], [8.451, 2.889, 9.473], [1.362, 2.436, 5.648], [9.293, 9.349, 12.062], [4.211, 0.958, 10.573], [9.0, 10.304, 5.314], [8.525, 7.264, 10.728], [5.268, 10.115, 8.416], [1.043, 3.939, 8.069], [8.203, 4.44, 5.53], [0.377, 8.685, 9.971], [6.192, 8.52, 12.444], [10.048, 2.49, 11.686], [3.7, 7.583, 12.55], [4.459, 1.349, 6.534], [0.651, 6.829, 12.438], [0.972, 0.906, 5.257], [4.497, 8.701, 10.383], [0.024, 10.211, 5.836], [1.952, 4.625, 11.751], [4.045, 9.175, 6.304], [5.134, 4.961, 10.507], [6.815, 3.069, 7.313], [0.403, 8.743, 5.314], [2.076, 5.134, 7.674], [9.358, 0.05, 8.525], [3.682, 5.298, 7.896], [0.218, 3.483, 5.121], [10.279, 6.094, 5.432], [7.656, 1.917, 5.194], [5.016, 7.77, 11.682], [9.988, 5.145, 10.698], [7.624, 4.877, 11.651], [5.109, 4.149, 11.96], [0.621, 7.326, 6.054], [3.907, 5.178, 9.488], [5.604, 6.447, 10.863], [4.604, 10.144, 9.854], [8.569, 9.422, 9.36], [2.228, 7.192, 5.844], [0.926, 5.77, 11.296], [4.264, 2.882, 6.005], [7.805, 0.562, 6.059], [8.265, 0.832, 7.604], [9.904, 2.528, 10.123], [5.968, 3.757, 9.684], [7.838, 5.305, 9.02], [6.435, 10.212, 6.055], [4.238, 3.925, 7.262], [6.666, 5.511, 14.915], [4.31, 6.599, 7.143], [1.499, 6.429, 9.874], [3.308, 7.849, 6.853], [2.112, 1.386, 14.813], [1.148, 7.683, 8.953], [10.093, 1.001, 9.595], [7.058, 3.302, 5.742], [9.349, 8.682, 10.626], [2.902, 2.784, 14.468], [5.545, 3.432, 5.126], [0.199, 7.421, 7.639], [6.827, 2.248, 12.322], [9.291, -0.009, 18.73], [9.287, 7.043, 18.723], [3.78, 3.473, 20.92], [-0.102, 3.476, 22.394], [5.492, 8.673, 18.337], [2.694, 6.958, 16.994], [5.195, 5.228, 20.437], [2.666, 5.223, 20.632], [2.34, -0.028, 22.443], [7.38, 0.145, 14.892], [6.444, 1.722, 22.02], [0.179, 5.222, 18.275], [7.917, 5.224, 20.632], [6.444, 8.722, 22.02], [4.058, 1.768, 16.886], [3.997, 5.138, 16.786], [1.525, 5.147, 16.697], [7.589, 6.972, 22.444], [5.149, 3.476, 22.392], [5.193, 1.726, 20.435], [2.771, 3.49, 17.086], [1.195, 8.721, 22.022], [6.544, -0.002, 18.363], [1.344, 0.085, 18.539], [1.194, 5.222, 22.023], [3.781, 6.974, 20.921], [9.241, 1.78, 16.752], [4.099, 8.733, 16.912], [1.194, 1.722, 22.02], [-0.101, -0.024, 22.394], [7.803, 6.665, 14.92], [9.032, 3.473, 20.92], [9.031, 6.975, 20.92], [-0.102, 6.978, 22.396], [-0.056, 1.727, 20.437], [9.302, 3.419, 18.809], [9.286, 8.784, 16.728], [8.117, 7.094, 16.976], [5.352, 5.226, 18.306], [2.667, 8.722, 20.632], [6.652, 4.964, 16.48], [8.032, 3.456, 17.246], [7.59, -0.028, 22.443], [2.741, 7.258, 15.086], [7.897, -0.016, 16.784], [4.001, 3.501, 18.766], [2.339, 6.97, 22.445], [2.666, 1.725, 20.631], [6.604, 6.852, 18.372], [7.916, 8.724, 20.632], [2.843, -0.122, 17.156], [2.34, 3.472, 22.446], [1.293, 3.347, 18.428], [9.03, -0.026, 20.919], [6.752, 8.654, 16.682], [5.439, 1.751, 18.357], [4.072, -0.02, 18.799], [3.78, -0.026, 20.919], [5.148, -0.022, 22.393], [-0.054, 5.228, 20.438], [7.917, 1.724, 20.63], [5.148, 6.976, 22.396], [0.14, 8.777, 18.293], [-0.055, 8.726, 20.436], [1.545, 8.824, 16.801], [1.548, 1.606, 16.375], [6.445, 5.222, 22.022], [5.195, 8.726, 20.437], [4.07, 6.933, 18.749], [6.579, 3.551, 18.649], [7.59, 3.472, 22.445], [0.085, 1.653, 18.296], [1.524, 8.644, 13.603], [1.044, 0.923, 13.704], [9.182, 5.183, 16.912], [7.948, 8.064, 12.891], [3.083, 5.379, 13.771], [5.309, 6.047, 14.351], [6.72, 1.931, 16.727], [6.972, 4.086, 14.084], [3.19, 0.128, 14.979], [5.08, 8.415, 14.664], [5.476, 1.713, 14.709], [1.969, 2.336, 11.808], [1.244, 6.968, 18.476], [8.992, 0.951, 13.208], [5.637, 2.156, 10.867]]}, "run_times": ["melt and quench of 2 cells with the learned potential PET-MAD, 64 runs (159 atoms): 2,457 to 6,247 s each on 4 vCPUs (AMD EPYC, Intel Xeon).", "r²SCAN relaxation, 128 runs (159 atoms): 148 to 805 s each on 16 vCPUs (AMD EPYC, Intel Xeon).", "HSE06 single point, 4 runs (159 atoms): 485 to 818 s each on 16 vCPUs (AMD EPYC, Intel Xeon)."]}